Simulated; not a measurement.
{"formula": "Bi2NiAlO6", "space_group": "R3", "property": "electronic permittivity and Born charges", "method": {"name": "HSE06 perturbation theory, with the ions held, on the structure from r²SCAN+U (U = 2.4 eV on Ni), in its magnetic order and averaged over that order's domains", "program": "dft", "known_error": "In our tests of HSE06 on 15 magnetic insulators, beside four in which it gave no value or didn't finish, the electronic permittivity was typically 6% from the measured one, and no crystal's mean error was much over 10%, except in two compounds of Eu, whose values were 20 and 51% too high."}, "notes": ["The indices and the reflectance, at normal incidence, hold well below the gap and above the vibrations, and the polarisability is by Clausius and Mossotti's relation. A single permittivity is a mean over directions, and the single index and the reflectance follow from the mean electronic permittivity. The principal indices are listed lowest first, and the birefringence is their spread.", "Tensors have x along a and y in the plane of a and b, and a Born tensor is that of the atom at its site's listed position, with a row for each direction of the field. An element's sites are numbered in the structure's order.", "The structure's stability wasn't tested in HSE06.", "The values leave out spin–orbit coupling.", "The remaining notes are on the crystal's structure and ground state.", "In our tests on oxides of divalent Mn or Ni, the gap in r²SCAN with a U was mostly too narrow, by up to 1.8 eV.", "r²SCAN+U can choose the wrong magnetic order, or give one to a crystal that really has none."], "caution": "Some of these results are doubtful; see the notes after them.", "values": {"electronic_permittivity": 7.45, "refractive_index": 2.73, "principal_refractive_indices": [2.468, 2.852, 2.852], "birefringence": 0.384, "reflectance_below_the_gap": 0.215, "electronic_polarisability_Å3_per_formula_unit": 19.2, "electronic_permittivity_tensor": [[8.13, 0, 0], [0, 8.13, 0], [0, 0, 6.09]], "born_charges_e": [{"site": "Bi1", "mean": 5.18, "tensor": [[5.31, -1.16, 0], [1.16, 5.31, 0], [0, 0, 4.91]]}, {"site": "Bi2", "mean": 4.81, "tensor": [[4.82, 0.64, 0], [-0.64, 4.82, 0], [0, 0, 4.78]]}, {"site": "Al", "mean": 2.97, "tensor": [[3.26, -1.3, 0], [1.3, 3.26, 0], [0, 0, 2.39]]}, {"site": "Ni", "mean": 2.08, "tensor": [[2.09, 0.53, 0], [-0.53, 2.09, 0], [0, 0, 2.05]]}, {"site": "O1", "mean": -2.52, "tensor": [[-2.85, -0.23, 0.36], [-0.21, -2.42, -0.21], [0.74, 0.04, -2.29]]}, {"site": "O2", "mean": -2.49, "tensor": [[-3.1, 0.55, 0.55], [-0.33, -1.95, 0.41], [0.43, 0.36, -2.42]]}]}, "structure": {"cell": {"a": 5.437, "c": 13.772}, "sites": [["Bi", "3a", 0, 0, 0], ["Bi", "3a", 0, 0, 0.5083], ["Al", "3a", 0, 0, 0.2238], ["Ni", "3a", 0, 0, 0.7253], ["O", "9b", 0.0991, 0.3367, 0.2909], ["O", "9b", 0.0914, 0.7271, 0.797]], "relaxed_in": "r²SCAN+U (U = 2.4 eV on Ni)", "starting_structure": "a guess, made by putting other elements into a known structure and scaling its cell"}, "ground_state": {"method": "r²SCAN+U", "program": "dft", "energy_above_hull_meV_per_atom": 89, "magnetic_order": "antiferromagnetic", "kind_of_order_is_decided_in_this_method": false}, "notes_on_the_results": {"notes": ["Where the gap without exact exchange is narrow or closed, as it is here, HSE06's electronic permittivity can be far off. In our test on PbS, as HSE06 relaxed it, it was 24% too low.", "The remaining notes are on the crystal's structure and ground state.", "The magnetic order is undecided, since the states that were compared may fill their orbitals differently."]}, "run_times": {"this_property": ["HSE06 single point (20 atoms, 32 k-points, spin-polarised): 6.2 min on 16 vCPUs (Intel Xeon).", "HSE06 DFPT permittivity and Born charges with their ground state (20 atoms, 32 k-points, further k-points of its own for the field's response, spin-polarised): 40 min on 32 vCPUs (Intel Xeon).", "Together these used 23 vCPU-hours."]}}